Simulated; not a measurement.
{"formula": "C16H15Br3S2", "space_group": "P-1", "property": "spin–orbit splittings at the band edges", "method": {"name": "r²SCAN with spin–orbit coupling", "program": "dft", "known_error": "In our tests on 11 semiconductors with no atom heavier than tellurium, r²SCAN's split-off energies were typically 5% under the measured ones (in Carrier and Wei, arXiv:cond-mat/0403409), while its gaps are usually too narrow, and its spin splittings have had only one test against measurement (Sakano et al., arXiv:1205.3005)."}, "notes": ["The bands, and so the gap, were made self-consistent with spin–orbit coupling, with no atom moved.", "The crystal has an inversion, which with time reversal keeps every level twofold, so no band's spins are split.", "Coordinates of k are in the reciprocal axes of the conventional cell.", "The remaining notes are on the crystal's structure and ground state.", "In a crystal of molecules, the gap in r²SCAN+rVV10 was typically 35 to 45% narrower than by G₀W₀ in our tests."], "values": {"r²SCAN_gap_without_the_coupling_eV": 2.8, "r²SCAN_gap_with_the_coupling_eV": 2.8, "valence_top_at": "zone-boundary point k = (0, 0, 0.5)", "conduction_bottom_at": "zone-boundary point k = (0, 0, 0.5)", "valence_spin_splitting_meV": 0, "valence_spin_splitting_coefficient_α_eV_Å": 0, "conduction_spin_splitting_meV": 0, "conduction_spin_splitting_coefficient_α_eV_Å": 0}, "structure": {"cell": {"a": 7.705, "b": 10.519, "c": 10.696, "alpha": 91.45, "beta": 105.47, "gamma": 90.57}, "sites": [["C", "2i", 0.026, 0.4785, 0.2591], ["C", "2i", 0.053, 0.7276, 0.8695], ["C", "2i", 0.0615, 0.6869, 0.3458], ["C", "2i", 0.0493, 0.2949, 0.775], ["C", "2i", 0.0502, 0.3468, 0.2492], ["C", "2i", 0.1094, 0.5566, 0.3682], ["C", "2i", 0.1678, 0.2892, 0.3533], ["C", "2i", 0.2336, 0.7799, 0.8564], ["C", "2i", 0.2164, 0.1518, 0.3482], ["C", "2i", 0.2252, 0.4974, 0.4755], ["C", "2i", 0.2512, 0.3656, 0.4629], ["C", "2i", 0.3372, 0.853, 0.9782], ["C", "2i", 0.3262, 0.5494, 0.5981], ["C", "2i", 0.3732, 0.1333, 0.2865], ["C", "2i", 0.4247, 0.4594, 0.6732], ["C", "2i", 0.4385, -0.0028, 0.2946], ["H", "2i", 0.027, 0.1935, 0.1093], ["H", "2i", 0.0785, 0.6675, 0.9545], ["H", "2i", 0.1007, 0.0935, 0.295], ["H", "2i", 0.209, 0.8406, 0.7718], ["H", "2i", 0.2567, 0.9297, 1.0038], ["H", "2i", 0.2545, 0.1154, 0.4467], ["H", "2i", 0.3146, 0.7008, 0.8366], ["H", "2i", 0.3245, 0.6475, 0.6291], ["H", "2i", 0.3733, 0.7908, 0.0611], ["H", "2i", 0.3315, 0.1627, 0.1853], ["H", "2i", 0.3295, 0.93, 0.2493], ["H", "2i", 0.4617, 0.8948, 0.966], ["H", "2i", 0.4536, 1.0161, 0.7529], ["H", "2i", 0.4898, 0.9706, 0.3957], ["H", "2i", 0.4837, 0.1979, 0.3361], ["S", "2i", 0.104, 0.434, 0.866], ["S", "2i", 0.401, 0.3092, 0.6014], ["Br", "2i", 0.1352, 0.823, 0.4662], ["Br", "2i", 0.1445, 0.1424, 0.8455], ["Br", "2i", 0.4241, 0.5144, 0.1593]], "relaxed_in": "r²SCAN+rVV10", "starting_structure": "a measured one from the Crystallography Open Database"}, "ground_state": {"method": "r²SCAN+rVV10", "program": "dft", "energy_above_hull_meV_per_atom": 137, "magnetic_order": "none"}, "notes_on_the_results": {"notes": ["Without the coupling, neither edge is a threefold level that lies clear of the other bands, so no split-off energy is given.", "The remaining notes are on the crystal's structure and ground state.", "Its volume ends 6% smaller than in the measured structure from which it began. The calculation leaves out thermal and zero-point expansion."]}, "run_times": {"this_property": ["r²SCAN single point, 2 runs (72 atoms): 18 s (12 k-points) and 35 s (48 k-points) on 16 vCPUs (Intel Xeon).", "r²SCAN single point with band energies, 2 runs (72 atoms, 12 k-points): 13 s (bands at 24 k-points) and 40 s (bands at 87 k-points) on 16 vCPUs (AMD EPYC).", "r²SCAN+SOC single point with band energies (72 atoms, 12 k-points, with a search for the band edges over many further k-points): 51 s on 16 vCPUs (Intel Xeon).", "Together these used 42 vCPU-minutes."]}}